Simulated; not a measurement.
{"formula": "Bi3RuO7", "space_group": "C222_1", "property": "lattice thermal conductivity", "of": {"temperature_K": 300}, "method": {"name": "harmonic phonons by finite displacements in r²SCAN", "program": "Our DFT code for the forces and phonopy 4.13 for the interpolation, with our own scripts for the force constants and sums", "known_error": "In our tests of r²SCAN, 11 of 136 crystals with a measured structure had an imaginary mode, and in 7 crystals whose lowest mode was at 20i to 73i cm⁻¹, VASP's lay within 9 cm⁻¹ of it."}, "notes": ["Wavevectors q are in the reciprocal axes of the conventional cell. After ≡ comes the shortest equivalent one.", "The vibrations are calculated without spin–orbit coupling, which can shift them with such heavy atoms.", "The remaining notes are on the crystal's structure and ground state.", "The magnetic orders were compared without spin–orbit coupling, which is strong on Ru, and can change which is lowest.", "r²SCAN can choose the wrong magnetic order, or give one to a crystal that really has none."], "caution": "Some of these results are doubtful; see the notes after them.", "structure": {"cell": {"a": 7.784, "b": 10.733, "c": 7.5}, "sites": [["Bi", "4a", 0.0438, 0, 0], ["Bi", "8c", 0.2354, 0.2629, 0.7585], ["Ru", "4a", 0.5012, 0, 0], ["O", "4b", 0, 0.1358, 0.25], ["O", "4b", 0, 0.5527, 0.25], ["O", "4b", 0, 0.862, 0.25], ["O", "8c", 0.1684, 0.3715, 0.0389], ["O", "8c", 0.1983, 0.3816, 0.4671]], "relaxed_in": "r²SCAN", "starting_structure": "a calculated one from the Alexandria database"}, "values": {"conductivity_W_per_m_K": null}, "ground_state": {"method": "r²SCAN", "program": "our DFT code", "energy_above_hull_meV_per_atom": 14, "magnetic_order": "antiferromagnetic"}, "notes_on_the_results": {"notes": ["No conductivity was calculated, since the Boltzmann equation needs every phonon to be real.", "There are imaginary modes at 3 of the 6 wavevectors that were calculated. The lowest calculated mode is 145i cm⁻¹ at the zone-boundary point q = (1, 0, 0) ≡ (0, 1, 0). It has 85% of its kinetic energy on O and 14% on Bi, and moves the atoms mostly along c. O moves furthest. So the crystal would distort at 0 K, unless zero-point motion prevents it. Heat can make such a structure stable, which harmonic phonons can't show.", "The remaining notes are on the crystal's structure and ground state.", "The ground state's band edges weren't searched for again with spin–orbit coupling, so its gap with that may be too wide.", "Without a U, the gap in r²SCAN of a compound with moments on an open d shell can be several times too narrow."]}, "run_times": {"this_property": ["Our DFT code, r²SCAN single point, 158 runs (spin-polarised): from 2.5 min (44 atoms, 128 k-points) to 13 min (88 atoms, 64 k-points) on 16 vCPUs, summing to 16 h.", "Our DFT code, PBEsol+U single point, 8 runs (44 atoms, spin-polarised): from 17 s (3×3×3 k-mesh) to 35 s (64 k-points) on 16 vCPUs (AMD EPYC), summing to 3.1 min.", "Our DFT code, PBEsol+U search for the lowest filling of the orbitals (44 atoms, 4 k-points, spin-polarised, light settings): 70 s on 4 vCPUs (AMD EPYC).", "Our DFT code, PBEsol+U relaxation (44 atoms, 36 k-points, spin-polarised, 7 steps): 50 s on 16 vCPUs (AMD EPYC).", "Our DFT code, PBEsol+U single point with band energies, 3 runs (44 atoms, 72 k-points, spin-polarised): from 45 s (bands at 10 k-points) to 2.0 min (bands at 73 k-points) on 16 vCPUs (AMD EPYC), summing to 4.2 min.", "phonopy, phonon spectrum and thermal properties from given force constants (22 atoms): 3 s on 4 vCPUs (AMD EPYC).", "phonopy, phonon density of states from given force constants (22 atoms): 2 s on 4 vCPUs (AMD EPYC).", "Together these used 253 vCPU-hours."]}}